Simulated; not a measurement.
{"formula": "CaYInBr6", "space_group": "P-31c", "property": "electric field gradients and quadrupole couplings", "method": {"name": "r²SCAN+rVV10", "program": "dft", "known_error": "In our tests on 74 crystals, 83 quadrupole couplings of various elements lay typically 10% from the measured ones, and within 25% four times in five, though small ones can be far off."}, "notes": ["The gradients are for atoms at rest. Vzz is the tensor's principal value of largest size. A coupling is the size of eQVzz/h, for the isotope's tabulated quadrupole moment Q (Stone, IAEA, INDC(NDS)-0833, 2021).", "Spin–orbit coupling is left out, which can move the gradients at and beside In. In our tests it moved some heavy elements' by next to nothing, and Bi's in Bi₂Se₃ by over half.", "The remaining notes are on the crystal's structure and ground state.", "The gap of a halide in r²SCAN+rVV10 is typically 25 to 35% too narrow, by our tests."], "values": {"sites": {"Ca": {"Vzz_1e21_V_per_m2": 0.171, "asymmetry": 0.0, "isotope": "43Ca", "quadrupole_coupling_size_MHz": 0.168, "highest_NQR_line_MHz": 0.036}, "Y": {"Vzz_1e21_V_per_m2": -0.24, "asymmetry": 0.0}, "In": {"Vzz_1e21_V_per_m2": 0.23, "asymmetry": 0.0, "isotope": "115In", "quadrupole_coupling_size_MHz": 4.22, "highest_NQR_line_MHz": 0.704}, "Br": {"Vzz_1e21_V_per_m2": -8.88, "asymmetry": 0.7, "Vzz_axis": "at 83° to its shortest bond (to Y)", "isotope": "79Br", "quadrupole_coupling_size_MHz": 66.3, "highest_NQR_line_MHz": 35.8}}}, "structure": {"cell": {"a": 7.354, "c": 13.579}, "sites": [["Ca", "2c", "1/3", "2/3", 0.25], ["Y", "2d", "2/3", "1/3", 0.25], ["In", "2b", 0, 0, 0], ["Br", "12i", 0.0087, 0.3742, 0.6304]], "relaxed_in": "r²SCAN+rVV10", "starting_structure": "a calculated one from the Alexandria database"}, "ground_state": {"method": "r²SCAN+rVV10", "program": "dft", "energy_above_hull_meV_per_atom": 23, "magnetic_order": "none"}, "notes_on_the_results": {"notes": ["By Löwdin's projections, Br's p orbital along the axis of Vzz holds 1.87 electrons, and the two across it 1.78 each on average. These counts move charge from anions to cations, so they compare only between sites with like neighbours, and to about 0.03 electron. In our tests an imbalance of under 0.2 electron followed the gradient poorly."]}, "run_times": {"this_property": ["r²SCAN+rVV10 single point with electric field gradients (18 atoms, 75 k-points): 11 s on 16 vCPUs (Intel Xeon).", "r²SCAN+rVV10 single point (18 atoms, 75 k-points): 13 s on 16 vCPUs (Intel Xeon).", "Together these used 6.4 vCPU-minutes."]}}